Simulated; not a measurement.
{"formula": "Li2ZnCl4", "space_group": "Pnma", "property": "lattice thermal conductivity", "of": {"temperature_K": 300}, "method": {"name": "the phonons' Boltzmann equation with three-phonon, four-phonon and isotope scattering, and wave-like tunnelling between branches, on forces from r²SCAN", "program": "The DFT code, phono3py 4.13 and FourPhonon 1.3, with our own scripts for the force constants", "known_error": "In our tests near 300 K, some in PBEsol, crystals that were too anharmonic for this method or had imaginary modes came out at 0.3 to 4 times the measured value."}, "notes": ["An element's sites are numbered in the order in which the structure lists them.", "Wavevectors q are in the reciprocal axes of the conventional cell.", "The remaining notes are on the crystal's structure and ground state.", "The gap of a halide in r²SCAN is typically 25 to 35% too narrow, by our tests."], "caution": "Some of these results are doubtful; see the notes after them.", "structure": {"cell": {"a": 12.722, "b": 7.383, "c": 6.082}, "sites": [["Li", "4a", 0, 0, 0], ["Li", "4c", 0.2311, 0.25, 0.4943], ["Zn", "4c", 0.4113, 0.25, 0.9166], ["Cl", "4c", 0.074, 0.25, 0.7462], ["Cl", "4c", 0.411, 0.25, 0.2837], ["Cl", "8d", 0.1657, 0.5071, 0.2509]], "relaxed_in": "r²SCAN", "starting_structure": "a measured one from the Crystallography Open Database"}, "values": {"conductivity_W_per_m_K": null}, "ground_state": {"method": "r²SCAN", "program": "dft", "energy_above_hull_meV_per_atom": 0, "magnetic_order": "none"}, "notes_on_the_results": {"notes": ["The conductivity isn't settled, since at 300 K the calculated widths of its phonons are on average 15.7% of their frequencies, counting none as over 100%, and we trust this perturbation theory only up to 8%. Without four-phonon scattering, whose calculated rates are unsure once they are so high, the mean width would be 9.3%. The fitted force constants give no imaginary phonon.", "The solution itself came to 0.75 W/(m K), as a mean over directions. That and the figures below may be far off, and count as no values. In our tests, crystals that were too anharmonic mostly came out at 0.4 to 0.9 times their measured conductivities, but CuI at 4 times. The force constants were fitted to the forces in 50 randomly displaced supercells, with Born charges found by perturbation theory with r²SCAN.", "By direction, the solution came to 0.55 W/(m K) along a, 0.80 along b and 0.90 along c.", "The heat capacity is 1.89 MJ/(m³ K). In displacements as large as classical thermal motion's, the cubic forces are 26% of the harmonic ones. The strongest bonds set that figure, which says little of a loosely held atom. Over all the modes, most of which carry little heat, the phonons' widths are on average 15.7% of their frequencies, and would be 9.3% without four-phonon scattering. Four-phonon collisions make 24% of the scattering of those that carry the heat.", "Half of the heat is carried by phonons below 40 cm⁻¹, and nine tenths below 101, in a spectrum that reaches 368. Half is carried by free paths of over 5.6 nm, in modes that hold 0.86% of the heat capacity. Half is carried by phonons that are faster than 2.0 km/s, and half by those that live longer than 2.3 ps. These medians follow whichever modes still carry the heat, so more scattering can raise them.", "By frequency, 50% of the heat is carried below 40 cm⁻¹, and from there, in steps of 20 cm⁻¹, the shares are 25, 10, 5, 3, 2 and 1%, with 4% above 160. By branch, counted from the lowest at each wavevector, the first 6 carry 20, 27, 13, 8, 6 and 2%, and the other 78 together 24%.", "These are the 8 modes with the largest shares of the heat on this mesh of 189 wavevectors, each with its number of equivalent wavevectors, its frequency, speed and lifetime, and their joint share: branch 2 at q = (0, 1/7, 1/9), ×4, 23 cm⁻¹, 2.6 km/s, 12 ps, 4.2%; branch 3 at q = (0, 0, 1/9), ×2, 30 cm⁻¹, 4.9 km/s, 5.2 ps, 3.5%; branch 3 at q = (0, 1/7, 0), ×2, 25 cm⁻¹, 3.7 km/s, 7.1 ps, 3.0%; branch 2 at q = (1/3, 1/7, 1/9), ×8, 31 cm⁻¹, 2.4 km/s, 4.5 ps, 3.0%; branch 1 at q = (1/3, 1/7, 1/9), ×8, 26 cm⁻¹, 2.0 km/s, 4.2 ps, 2.1%; branch 2 at q = (1/3, 0, 1/9), ×4, 28 cm⁻¹, 2.5 km/s, 4.7 ps, 2.0%; branch 5 at q = (1/3, 1/7, 1/9), ×8, 46 cm⁻¹, 3.1 km/s, 1.9 ps, 2.0%; branch 3 at q = (0, 1/7, 1/9), ×4, 36 cm⁻¹, 4.1 km/s, 2.2 ps, 2.0%. The modes nearest Γ also stand for the longer waves that the mesh misses, so their shares, and those of the lowest frequencies, depend on the mesh. The four-phonon rates are sampled at random, so the lifetime and share of a mode that is scattered mostly that way can be far off.", "It would be 21% higher without four-phonon scattering, 1% higher with one isotope of each element, and the same by relaxation times. Tunnelling between modes gives 46% of it, or 0.35 W/(m K), which is left out of the shares of the heat above. Our own correction for the longest sound waves, which phono3py's mesh samples poorly, gives 8% of the conductivity. In grains of 100 nm, whose walls scatter every phonon, it is 0.71 W/(m K), or 95% as much. That includes 0.35 W/(m K) of tunnelling, which was calculated again with the walls' scattering added to the modes' widths. Of the heat in those grains, tunnelling aside, half is carried below 42 cm⁻¹ and nine tenths below 105, and the lowest three branches carry 58%. With tunnelling, the conductivity within such a grain is 0.53 W/(m K) along a, 0.75 along b and 0.86 along c. Tunnelling isn't calculated again for the mean values without four-phonon scattering and with one isotope of each element, but is held at 0.35 W/(m K).", "By the fitted force constants, the lowest optical mode at Γ is 36 cm⁻¹, moving the atoms mostly along b, with 56% of its kinetic energy on Cl (34% on Cl3 and 13% on Cl1) and 39% on Zn; and the lowest mode of the waves that double the cell, at q = (1/2, 0, 0), is 25 cm⁻¹, moving the atoms mostly along b, with 61% of its kinetic energy on Cl (33% on Cl3 and 15% on Cl1) and 33% on Zn. Under 40 cm⁻¹ the fit can be off by tens of cm⁻¹, and can hide a weak instability. A mode can be low because its atoms are heavy, so these shares needn't show which atom is held most loosely.", "At 300 K its phonons are strongly damped. Heat then also shifts their frequencies, which is left out, and can change the value by a third or more.", "A separate calculation of its harmonic spectrum, by frozen waves, found no imaginary mode at its own wavevectors."]}, "run_times": {"this_property": ["Drawing of randomly displaced supercells: 3 s on 4 vCPUs (AMD EPYC).", "r²SCAN single point, 54 runs: from 6 s (112 atoms, 2 k-points) to 31 s (140 atoms, 6 k-points) on 16 vCPUs (AMD EPYC), summing to 12 min.", "r²SCAN DFPT permittivity and Born charges with their ground state (28 atoms, 18 k-points, further k-points of its own for the field's response): 18 s on 16 vCPUs (AMD EPYC).", "phono3py and FourPhonon, phonon Boltzmann transport with three-phonon scattering and randomly sampled four-phonon processes, after a fit of force constants to given forces (28 atoms, 189 three-phonon q-points): 5.8 min on 16 vCPUs (AMD EPYC).", "Together these used 4.7 vCPU-hours."]}}